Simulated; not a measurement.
{"formula": "Ba2Rh2Sn", "space_group": "C2/c", "property": "relaxed structure and formation energy", "method": {"name": "r²SCAN", "program": "dft", "known_error": "On alloys and other crystals with few anions or none in our tests, it missed measured formation enthalpies by 0.05 eV per atom and volumes by 1.5% on average. Its competing phases and elements may have used any of our builds. Put on one zero, their energies agreed within 0.13 meV per atom in nine of ten, but about one magnetic run in fifty ended in another state."}, "notes": ["A learned potential took the relaxation's first steps, and DFT finished it. No distortion of lower symmetry was looked for, except any that an order of spins or orbitals brings, so the crystal may be unstable against one.", "The values with spin–orbit coupling rest on a further run, with no atom moved. All the others leave it out.", "The hull is built from a list of measured and predicted phases of these elements, in the same method. Most of those were relaxed by a learned potential and then loosely by DFT, which in a few left the potential's cell as it was.", "In our tests the cohesive energies of 22 transition metals missed by 0.4 eV per atom on average, and a compound carries its elements' errors in proportion.", "The states at the Fermi level are averaged over about 0.1 eV.", "The formation energy is relative to bcc Ba, fcc Rh and grey Sn.", "Our list of phases has no other structure of this formula, so none was compared.", "r²SCAN puts grey tin, the reference for Sn, about 0.1 eV per atom too far below white tin, the metal (against the real difference in Mehl et al., arXiv:2010.07168). So a metal's formation energy can be about 0.1 eV too high for each Sn atom, as our fit to measured intermetallics also finds, with a wide scatter. That changes its energy above the hull only where elemental Sn is a competing phase."], "structure": {"cell": {"a": 10.45, "b": 6.409, "c": 8.149, "beta": 102.12}, "sites": [["Ba", "8f", 0.1451, 0.1336, 0.1435], ["Rh", "8f", 0.1394, 0.3593, 0.5013], ["Sn", "4e", 0, 0.6017, 0.25]], "relaxed_in": "r²SCAN", "before_relaxation": {"source": "a calculated one from the Open Quantum Materials Database", "space_group": "C2/c", "cell": {"a": 10.588, "b": 6.425, "c": 8.246, "beta": 102.19}, "sites": [["Ba", "8f", 0.1461, 0.1327, 0.1446], ["Rh", "8f", 0.1383, 0.3606, 0.5025], ["Sn", "4e", 0, 0.602, 0.25]]}}, "values": {"formation_energy_eV_per_atom": -0.501, "energy_above_hull_meV_per_atom": 0, "cohesive_energy_eV_per_atom": 4.14, "band_gap_eV": 0.0, "states_at_fermi_level_per_eV_per_atom": 0.59, "unenhanced_sommerfeld_coefficient_mJ_per_K2_per_mol_of_atoms": 1.38, "density_g_per_cm3": 7.46, "volume_Å3_per_atom": 26.68, "magnetic_order": "none", "formation_energy_with_spin_orbit_eV_per_atom": -0.501, "band_gap_with_spin_orbit_eV": 0.0, "states_at_fermi_level_with_spin_orbit_per_eV_per_atom": 0.59, "dimensions_of_bonding": 3, "is_polar": false, "nearest_neighbours_Å": {"Rh–Rh": 2.71, "Rh–Sn": 2.73, "Ba–Rh": 3.27}, "neighbours": {"Ba": "6 Rh at 3.27 to 3.45 Å, 4 Sn at 3.55 to 3.90 Å and 5 Ba at 3.80 to 4.06 Å", "Rh": "1 Rh at 2.71 Å, 2 Sn at 2.73 and 2.74 Å and 6 Ba at 3.27 to 3.45 Å [1 more Rh at 3.42 Å]", "Sn": "4 Rh (2 at 2.73 and 2 at 2.74 Å) and 8 Ba at 3.55 to 3.90 Å"}, "lowest_mixture_of_other_formulas": [{"formula": "BaRhSn", "space_group": "P2_1/c", "share_of_atoms": 0.48, "formation_energy_eV_per_atom": -0.675, "structure_is_from": "OQMD"}, {"formula": "Ba2Rh3", "space_group": "Cmce", "share_of_atoms": 0.4, "formation_energy_eV_per_atom": -0.202, "structure_is_from": "OQMD"}, {"formula": "Ba2Sn", "space_group": "Pnma", "share_of_atoms": 0.12, "formation_energy_eV_per_atom": -0.769, "structure_is_from": "the Materials Project"}], "energy_above_that_mixture_meV_per_atom": -4}, "notes_on_the_results": {"notes": ["The relaxed crystal is itself among the listed phases, one from OQMD.", "No lower state came from starting with parallel or opposed spins."]}, "run_times": {"relaxation_and_ground_state": ["The learned potential PET-MAD, first guess at the structure, which DFT may not use (10 atoms): 20 s on 4 vCPUs (AMD EPYC).", "r²SCAN single point, 3 runs (10 atoms): from 13 s (144 k-points, light settings) to 17 s (147 k-points, light settings) on 4 vCPUs (AMD EPYC), summing to 47 s.", "r²SCAN single point, 9 runs: from 7 s (10 atoms, 147 k-points, spin-polarised, light settings) to 17 s (20 atoms, 72 k-points, spin-polarised, light settings) on 16 vCPUs (AMD EPYC), summing to 2.1 min.", "r²SCAN relaxation (10 atoms, 144 k-points, 6 steps): 16 s on 16 vCPUs (AMD EPYC).", "r²SCAN single point with band energies (10 atoms, 192 k-points, bands at 227 k-points): 19 s on 16 vCPUs (AMD EPYC).", "r²SCAN single point with density of states (10 atoms, 75 k-points, 600-point k-mesh for the density of states): 15 s on 16 vCPUs (AMD EPYC).", "r²SCAN+SOC single point with density of states (10 atoms, 75 k-points, 600-point k-mesh for the density of states): 48 s on 16 vCPUs (AMD EPYC).", "Together these used 64 vCPU-minutes."]}}